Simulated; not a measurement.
{"formula": "Co7Al3", "space_group": "C2/m", "property": "magnetic moments under pressure", "method": {"name": "r²SCAN, from cells of slightly less and more volume with the shape and atoms relaxed, at 0 K", "program": "dft", "known_error": "In our tests of r²SCAN on three strongly magnetic metals, the net moment's fall with pressure was within 12% of the measured one in two of them, but three times too small in YFe₂, and in 29 crystals whose d ln m/d ln V was 1 or more, another meta-GGA found no magnetic order in half, and typically differed by a factor of two in the rest."}, "notes": ["The remaining notes are on the crystal's structure and ground state.", "r²SCAN puts the magnetic metals Cr, Fe and Co too low in energy beside many of their compounds, so one that has been made can seem unstable, most of all where that element is among its competing phases.", "r²SCAN can give a metal moments that are too large, or that the real one lacks, and can choose the wrong order."], "values": {"log_moment_slope_with_log_volume": 0.71, "hydrostatic_bulk_modulus_GPa": 180}, "structure": {"cell": {"a": 12.051, "b": 4.012, "c": 4.911, "beta": 105.77}, "sites": [["Co", "2a", 0, 0, 0], ["Co", "4i", 0.2006, 0, 0.8057], ["Co", "4i", 0.4028, 0, 0.6054], ["Co", "4i", 0.4001, 0, 0.1003], ["Al", "2c", 0, 0, 0.5], ["Al", "4i", 0.2014, 0, 0.3009]], "relaxed_in": "r²SCAN", "starting_structure": "a calculated one from the Alexandria database"}, "ground_state": {"method": "r²SCAN", "program": "dft", "energy_above_hull_meV_per_atom": 34, "magnetic_order": "ferromagnetic"}, "notes_on_the_results": {"notes": ["With 2% less and more volume (steps of 0.02 in ln V), and the shape and atoms relaxed, in the same magnetic order, the pressure changes by +3.74 and −3.45 GPa, which is a bulk modulus of 180 GPa. Each 1% of volume changes a by 0.31%, b by 0.35% and c by 0.34%, and the angles too.", "The integral of the spin density's size, which is 1.27 μB per atom, changes by −1.47% when squeezed and by +1.37% when stretched, so d ln m/d ln V is 0.71. The net moment changes by −0.147 and +0.131 μB per formula unit."]}, "run_times": {"this_property": ["r²SCAN relaxation in a fixed cell, 9 runs (10 atoms, 800 k-points, spin-polarised): from 32 s (3 steps) to 53 s (4 steps) on 16 vCPUs (AMD EPYC), summing to 5.8 min."]}}